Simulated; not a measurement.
{"material": "amorphous SiO₂/largely crystalline HfO₂ with an oxide layer of 50% Be and 50% Nb", "family": "dipole layers between amorphous silica and largely crystalline hafnia", "design": {"dopant": "Nb", "codopant": "Be", "share": 50}, "added_cations_1e14_per_cm2": {"Be": 3.63, "Nb": 3.63}, "method": "Learned potentials made this structure. NEP89 quenched the two films, and PET-MAD relaxed them, and then, with every mass set to 25 u, melted the middle of the stack at 5000 K, held it at 3200 K for 4.5 ps, cooled it to 1400 K in 9 ps and then to 100 K, and relaxed it. r²SCAN at 500 eV (PAW, Γ point, dipole correction) then relaxed it for up to 12 steps, towards 0.12 eV/Å. Atoms tagged 0 stayed where the potentials put them, and those tagged 2 moved as one body. The undoped stacks' and crystalline oxides' values were calculated beforehand in the DFT code, with the same PAW files. A threshold shift is the vacuum step of a blank, which is the same stack with a layer of HfO₂, less this stack's.", "check_against_measurements": "This method missed its check: for six elements, differences between mean shifts were 0.32 V off, where 0.25 was allowed and predicting no change gives 0.44. That supports a large change's direction, and not its size. The other quantities are unchecked. No measured shift was compared for Be. No measured shift was compared for Nb.", "limits": "There is no silicon channel, gate metal or fixed charge, and the layer was put at the interface by hand. The potentials have no explicit long-range electrostatics. PET-MAD's energies favour large dipoles more than r²SCAN's do, so it probably exaggerates differences between layers. The slab's free faces can set its gap. The melt's height is fixed by an assumed volume for each oxide, which the added thickness mostly repeats.", "note": "This is one small glass. Its step scatters from glass to glass by 0.6 to 1.2 V, depending on the layer, so only the mean of many is a prediction. A state's shares are as the DFT code divides it among the atoms, and another division would give other shares.", "zero_of_the_shifts": "The blank only adds HfO₂ to HfO₂, which should shift nothing, yet its vacuum step lies 0.26 ± 0.05 V from that of the stack with no layer, for an unknown cause. So the zero of these shifts is unsure by about that much, and those from the blank were mostly more negative than the measured ones. This layer's mean shift is negative from the blank and positive from the stack with no layer, so the calculation doesn't show which way it moves a threshold.", "threshold_shift_of_all_cells_V": {"mean": -0.103, "standard_error": 0.074, "cells": 126, "mean_from_the_stack_with_no_layer": 0.166}, "left_out_of_the_mean_because": "the gap was under 0.2 eV", "r2SCAN": {"vacuum_step_hafnia_less_silica_eV": -3.288, "slab_gap_eV": 0.027, "highest_filled_state_shares": {"O": 0.96, "Si": 0.04, "Hf": 0.0, "Nb": 0.0, "Be": 0.0}, "lowest_empty_state_shares": {"O": 0.3, "Si": 0.0, "Hf": 0.05, "Nb": 0.64, "Be": 0.0}, "threshold_shift_V": 1.717, "largest_force_left_eV_per_angstrom": 0.104, "dopants": {"Be": {"effective_coordination_number": 3.1, "oxygen_bond_angstrom": 1.569, "share_of_its_oxygens_on_Si": 0.5, "share_of_its_oxygens_on_Hf": 0.58}, "Nb": {"effective_coordination_number": 4.95, "oxygen_bond_angstrom": 1.944, "share_of_its_oxygens_on_Si": 0.45, "share_of_its_oxygens_on_Hf": 0.5}}, "Si_O_Si_bridges": 39, "oxygens_on_one_Si": 18, "O_O_bonds": 0}, "structure_from_the_learned_potentials": {"cell_angstrom": [10.5, 10.5, 29.0], "elements": "O Si Si O O Si Si O O Si O O O O O O Si Si O O O O O Si O O O O O Si O O Si Si Si O O O O O Si O Si O O Si O Si O O O O O O Si Si Si O Si O Si O O O O O Si Si Si O O O O O O O Hf O O Hf Hf O Hf O Hf O O Hf O O O Hf O O Hf O Hf O O Hf O O O O Hf O O O Hf Hf O O O Hf O Hf O Hf O O O Hf O Hf O Hf O O O Hf O O Hf O O Hf O Hf O O O Hf O O O O Nb O O Be O Nb O O Be O Nb Be O O O Nb O O Be O", "tags": "0111011010010010000011001111000001011000110100110100011000110100110110001221211212112121121222211112112222122112222121112112211212111221221121221111111111111111111111", "positions_angstrom": [[3.617, 1.126, 7.496], [6.758, 1.418, 10.859], [5.805, 10.071, 14.462], [8.326, 1.181, 10.478], [2.63, 7.328, 5.67], [9.838, 3.56, 14.177], [1.528, 1.273, 10.835], [6.095, 4.151, 5.906], [8.174, 6.186, 10.902], [1.507, 3.139, 6.292], [9.418, 0.23, 6.123], [1.802, 8.344, 10.027], [2.141, 4.634, 6.053], [0.182, 6.115, 6.115], [6.181, 2.794, 10.222], [10.441, 2.784, 5.96], [6.279, 2.517, 6.097], [1.749, 6.162, 6.446], [7.219, 9.412, 6.975], [8.988, 1.961, 8.046], [8.984, 0.073, 16.022], [5.971, 0.127, 10.278], [2.459, 2.173, 5.396], [8.832, 9.543, 7.076], [5.805, 5.776, 12.038], [6.481, 5.751, 16.75], [6.538, 8.269, 11.413], [4.981, 8.721, 14.182], [9.32, 8.074, 6.68], [2.61, 7.685, 8.765], [4.846, 8.746, 6.436], [6.202, 2.205, 7.696], [6.778, 5.261, 6.897], [8.155, 8.534, 14.065], [9.443, 6.507, 7.051], [0.345, 0.975, 9.797], [6.485, 1.595, 12.422], [1.699, 2.822, 7.887], [9.465, 6.393, 8.683], [7.808, 2.2, 5.645], [2.516, 8.975, 11.318], [4.099, 9.048, 11.029], [3.26, 8.761, 6.213], [8.287, 3.947, 14.532], [5.09, 1.649, 5.38], [9.194, 1.832, 6.421], [2.871, 1.599, 9.98], [7.058, 6.821, 11.842], [9.324, 9.931, 8.575], [2.155, 7.908, 12.554], [3.969, 6.852, 9.079], [2.619, 8.9, 7.691], [6.53, 4.688, 8.397], [9.424, 6.241, 19.63], [4.769, 5.213, 13.141], [3.077, 2.262, 8.523], [6.088, 8.315, 7.342], [6.265, 6.781, 6.852], [9.587, 5.766, 10.196], [1.099, 2.49, 11.751], [3.602, 1.123, 5.865], [1.873, 10.416, 11.726], [8.343, 5.433, 6.552], [1.749, 6.509, 8.053], [7.828, 8.2, 15.641], [0.297, 6.381, 11.274], [5.746, 3.326, 8.774], [9.349, 0.917, 9.24], [5.59, 9.069, 10.369], [5.972, 8.356, 8.975], [3.092, 10.142, 5.363], [4.138, 3.494, 8.623], [1.674, 6.405, 19.932], [0.231, 7.912, 21.614], [0.28, 9.664, 23.569], [3.297, 10.473, 17.571], [1.646, 9.662, 22.094], [4.496, 5.476, 18.957], [3.03, 2.068, 16.262], [6.895, 2.655, 22.112], [0.241, 7.707, 19.389], [5.483, 0.91, 21.624], [6.536, 4.369, 15.289], [2.478, 4.912, 17.031], [9.486, 4.406, 23.204], [9.013, 8.242, 18.101], [8.338, 9.659, 23.634], [9.702, 4.221, 19.652], [3.842, 7.419, 16.694], [8.006, 4.405, 21.826], [7.27, 9.886, 13.761], [6.894, 6.156, 22.112], [3.081, 9.66, 23.628], [8.34, 6.159, 23.634], [1.645, 2.661, 22.091], [6.777, 9.615, 20.013], [5.592, 8.018, 19.604], [5.261, 5.931, 14.55], [10.478, 4.396, 12.937], [6.898, 9.657, 22.108], [1.382, 9.642, 19.61], [4.244, 2.638, 18.457], [5.524, 2.655, 23.585], [5.479, 4.405, 21.626], [1.644, 6.162, 22.094], [2.761, 7.912, 21.81], [9.233, 2.264, 19.831], [8.009, 7.907, 21.821], [9.485, 7.908, 23.204], [5.809, 4.006, 18.675], [6.76, 6.42, 19.861], [5.48, 7.901, 21.625], [8.339, 2.655, 23.637], [9.487, 0.909, 23.203], [5.525, 6.154, 23.585], [0.314, 0.984, 19.41], [0.229, 4.41, 21.612], [4.789, 1.278, 16.839], [1.056, 1.412, 17.631], [3.681, 8.348, 19.17], [0.282, 2.661, 23.57], [2.271, 3.074, 17.944], [6.585, 2.684, 19.991], [4.228, 4.409, 23.206], [5.524, 9.658, 23.575], [2.983, 6.513, 18.239], [6.504, 8.084, 17.769], [2.763, 0.91, 21.808], [5.949, 9.869, 16.115], [4.228, 7.908, 23.206], [1.049, 7.152, 17.583], [5.175, 1.095, 14.56], [7.563, 1.012, 19.627], [2.759, 4.414, 21.81], [0.281, 6.159, 23.57], [5.499, 7.595, 15.831], [0.234, 0.915, 21.612], [4.229, 0.908, 23.205], [5.954, 3.094, 16.675], [9.093, 0.068, 18.653], [8.012, 0.908, 21.817], [7.946, 6.435, 18.092], [3.082, 2.66, 23.621], [3.082, 6.162, 23.625], [0.398, 4.236, 18.116], [7.925, 4.409, 18.581], [7.876, 9.6, 17.255], [7.776, 7.164, 13.303], [9.918, 4.211, 10.304], [2.84, 9.574, 18.736], [9.862, 1.918, 13.943], [1.416, 6.205, 12.788], [3.178, 5.325, 12.807], [9.325, 5.912, 16.639], [0.114, 3.602, 11.508], [1.329, 0.064, 15.385], [10.217, 0.215, 14.639], [5.53, 2.139, 13.39], [0.288, 3.846, 15.461], [6.721, 0.693, 17.868], [5.253, 3.689, 13.674], [0.566, 5.51, 16.376], [0.935, 6.343, 14.602], [9.691, 9.062, 13.807], [2.134, 0.742, 16.623], [1.516, 2.585, 19.891]]}, "structure_after_r2SCAN": {"cell_angstrom": [10.5, 10.5, 29.0], "elements": "O Si Si O O Si Si O O Si O O O O O O Si Si O O O O O Si O O O O O Si O O Si Si Si O O O O O Si O Si O O Si O Si O O O O O O Si Si Si O Si O Si O O O O O Si Si Si O O O O O O O Hf O O Hf Hf O Hf O Hf O O Hf O O O Hf O O Hf O Hf O O Hf O O O O Hf O O O Hf Hf O O O Hf O Hf O Hf O O O Hf O Hf O Hf O O O Hf O O Hf O O Hf O Hf O O O Hf O O O O Nb O O Be O Nb O O Be O Nb Be O O O Nb O O Be O", "tags": "0111011010010010000011001111000001011000110100110100011000110100110110001221211212112121121222211112112222122112222121112112211212111221221121221111111111111111111111", "positions_angstrom": [[3.617, 1.126, 7.496], [6.726, 1.426, 10.809], [6.075, 10.369, 14.413], [8.3, 1.172, 10.48], [2.63, 7.328, 5.67], [10.045, 3.734, 14.231], [1.532, 1.299, 10.832], [6.095, 4.151, 5.906], [8.385, 6.386, 10.985], [1.507, 3.139, 6.292], [9.418, 0.23, 6.123], [1.834, 8.423, 10.015], [2.141, 4.634, 6.053], [0.182, 6.115, 6.115], [6.195, 2.842, 10.235], [10.441, 2.784, 5.96], [6.279, 2.517, 6.097], [1.749, 6.162, 6.446], [7.219, 9.412, 6.975], [8.988, 1.961, 8.046], [9.313, 0.273, 16.023], [5.921, 0.204, 10.137], [2.459, 2.173, 5.396], [8.832, 9.543, 7.076], [5.993, 5.996, 12.028], [6.722, 6.065, 16.638], [6.67, 8.477, 11.377], [5.243, 9.03, 14.102], [9.32, 8.074, 6.68], [2.61, 7.685, 8.765], [4.846, 8.746, 6.436], [6.202, 2.205, 7.696], [6.778, 5.261, 6.897], [8.398, 8.773, 14.063], [9.443, 6.507, 7.051], [0.316, 0.984, 9.844], [6.373, 1.526, 12.375], [1.699, 2.822, 7.887], [9.465, 6.393, 8.683], [7.808, 2.2, 5.645], [2.569, 9.044, 11.29], [4.154, 9.098, 11.036], [3.26, 8.761, 6.213], [8.499, 4.144, 14.573], [5.09, 1.649, 5.38], [9.194, 1.832, 6.421], [2.869, 1.594, 9.971], [7.229, 7.056, 11.841], [9.324, 9.931, 8.575], [2.258, 7.981, 12.537], [3.969, 6.852, 9.079], [2.619, 8.9, 7.691], [6.53, 4.688, 8.397], [9.646, 6.516, 19.561], [4.956, 5.398, 13.101], [3.077, 2.262, 8.523], [6.088, 8.315, 7.342], [6.265, 6.781, 6.852], [9.687, 5.811, 10.188], [1.148, 2.532, 11.751], [3.602, 1.123, 5.865], [1.897, 10.462, 11.746], [8.343, 5.433, 6.552], [1.749, 6.509, 8.053], [8.047, 8.425, 15.631], [0.533, 6.361, 11.153], [5.746, 3.326, 8.774], [9.335, 0.915, 9.243], [5.618, 9.135, 10.323], [5.972, 8.356, 8.975], [3.092, 10.142, 5.363], [4.138, 3.494, 8.623], [1.88, 6.702, 19.86], [0.406, 8.197, 21.54], [0.454, 9.948, 23.495], [3.536, 10.821, 17.584], [1.82, 9.946, 22.02], [4.802, 6.016, 18.906], [3.25, 2.375, 16.234], [7.069, 2.939, 22.039], [0.43, 7.995, 19.299], [5.658, 1.194, 21.55], [6.73, 4.617, 15.265], [2.685, 5.216, 17.016], [9.661, 4.69, 23.131], [9.239, 8.508, 18.038], [8.513, 9.944, 23.56], [9.879, 4.494, 19.572], [4.044, 7.738, 16.594], [8.18, 4.689, 21.752], [7.577, 10.172, 13.794], [7.069, 6.44, 22.038], [3.256, 9.944, 23.555], [8.515, 6.444, 23.56], [1.82, 2.945, 22.018], [6.905, 9.883, 19.951], [5.753, 8.196, 19.52], [5.394, 6.136, 14.518], [10.668, 4.515, 12.947], [7.072, 9.941, 22.034], [1.582, 9.944, 19.576], [4.406, 3.065, 18.466], [5.699, 2.94, 23.511], [5.653, 4.689, 21.552], [1.819, 6.446, 22.02], [2.935, 8.196, 21.736], [9.401, 2.548, 19.76], [8.184, 8.191, 21.747], [9.659, 8.192, 23.13], [6.0, 4.365, 18.714], [7.02, 6.663, 19.841], [5.655, 8.185, 21.552], [8.514, 2.939, 23.564], [9.661, 1.193, 23.129], [5.7, 6.438, 23.511], [0.479, 1.266, 19.34], [0.404, 4.695, 21.539], [5.017, 1.596, 16.812], [1.257, 1.678, 17.579], [3.855, 8.666, 19.103], [0.456, 2.945, 23.496], [2.448, 3.363, 17.897], [6.771, 2.969, 19.932], [4.402, 4.693, 23.133], [5.698, 9.942, 23.501], [3.178, 6.864, 18.146], [6.703, 8.334, 17.734], [2.937, 1.194, 21.734], [6.193, 10.098, 16.078], [4.402, 8.192, 23.133], [1.25, 7.454, 17.502], [5.438, 1.392, 14.641], [7.725, 1.266, 19.545], [2.933, 4.698, 21.736], [0.455, 6.444, 23.497], [5.712, 7.866, 15.744], [0.408, 1.199, 21.538], [4.404, 1.192, 23.131], [6.136, 3.432, 16.71], [9.279, 0.305, 18.678], [8.186, 1.192, 21.744], [8.163, 6.727, 18.007], [3.257, 2.945, 23.547], [3.256, 6.447, 23.552], [0.598, 4.51, 18.073], [8.112, 4.691, 18.507], [8.085, 9.869, 17.167], [7.923, 7.431, 13.304], [9.91, 4.244, 10.368], [3.043, 9.906, 18.714], [10.052, 2.102, 13.994], [1.59, 6.258, 12.7], [3.368, 5.428, 12.746], [9.543, 6.172, 16.58], [0.195, 3.673, 11.528], [1.622, 0.274, 15.387], [10.523, 0.391, 14.6], [5.656, 2.339, 13.366], [0.511, 4.046, 15.495], [6.943, 1.024, 17.767], [5.5, 3.892, 13.619], [0.781, 5.781, 16.307], [1.122, 6.483, 14.539], [9.952, 9.219, 13.82], [2.372, 1.038, 16.593], [1.687, 2.871, 19.844]]}, "run_times": ["melt and quench of 2 cells with the learned potential PET-MAD, 64 runs (166 atoms): 3,505 to 8,430 s each on 4 vCPUs (AMD EPYC).", "r²SCAN relaxation, 128 runs (166 atoms): 115 to 928 s each on 16 vCPUs (AMD EPYC, Intel Xeon).", "HSE06 single point, 4 runs (166 atoms): 408 to 660 s each on 16 vCPUs (AMD EPYC, Intel Xeon)."]}